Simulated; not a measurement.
{"formula": "HfTi2Si2", "space_group": "P4/mbm", "property": "orbital make-up of the electronic states", "method": {"name": "r²SCAN, with Löwdin's projections of the states", "program": "our DFT code", "known_error": "In our tests on 61 crystals, our DFT code and VASP agreed within 0.05 eV on a centre and 1 point on a share nine times in ten, but another choice of orbitals often changes a share by 10 to 60% of itself, and typically moves a centre by 0.1 eV, or by 0.3 for an early metal's d and 0.7 for a metal's p."}, "notes": ["Our DFT code projects the states on free atoms' orbitals, made orthogonal by Löwdin's method, and our own script averages over energy, so counts and shares are approximate.", "A shell's centre is the mean energy of the middle 80% of its filled states, over all its element's atoms, and its marks are the means around their 10% and 90% points. Its count includes its share of the bonds, so a formally empty shell has one too.", "Energies are from the Fermi level, and states are counted down to −17 eV. A shell may have gaps between its marks, so its centre is a mean and needn't be a level. Weight in a distant band can pull a mark far out, and the centre too.", "Densities of states are of both spins, and are converged to about 5%, except beside narrow peaks and in dips. Those at the Fermi level are averaged over about 0.1 eV, so beside a steep edge they take in its tail.", "The rest of the states lies in shells that aren't named, such as most elements' outer s, or in no orbital, as between the atoms. Most metals' empty p shells aren't projected on, so their neighbours' counts and shares take in part of that weight.", "These states are calculated without spin–orbit coupling, which would split Hf 5d."], "structure": {"cell": {"a": 6.879, "c": 3.387}, "sites": [["Hf", "2a", 0, 0, 0], ["Ti", "4h", 0.1718, 0.6718, 0.5], ["Si", "4g", 0.3762, 0.8762, 0]], "relaxed_in": "r²SCAN", "starting_structure": "a calculated one from the Open Quantum Materials Database"}, "values": {"filled_shells": {"Hf 5d": {"electrons_per_atom": 3.2, "centre_eV": -1.77, "lower_mark_eV": -5.6, "upper_mark_eV": -0.3}, "Ti 3d": {"electrons_per_atom": 3.0, "centre_eV": -1.6, "lower_mark_eV": -4.8, "upper_mark_eV": -0.3}, "Si 3p": {"electrons_per_atom": 3.0, "centre_eV": -3.3, "lower_mark_eV": -6.4, "upper_mark_eV": -1.3}}, "states_at_the_fermi_level_per_eV_per_atom": 0.73, "mean_states_per_eV_per_atom_in_ranges_from_the_fermi_level": {"−1.5 to 0 eV": 0.86, "−0.3 to 0 eV": 0.83, "0 to 0.3 eV": 0.57, "0 to 1.5 eV": 0.46}, "shares_at_the_fermi_level_percent": {"Ti 3d": 59, "Hf 5d": 24, "Si 3p": 7, "the rest": 10}, "states_at_the_fermi_level_per_eV_per_atom_of_its_element": {"Hf 5d": 0.86, "Ti 3d": 1.08, "Si 3p": 0.13}}, "ground_state": {"method": "r²SCAN", "program": "our DFT code", "energy_above_hull_meV_per_atom": 83, "magnetic_order": "none"}, "notes_on_the_results": {"notes": ["Within 1.5 eV of the Fermi level the density of states, per eV and atom and averaged over about 0.1 eV, is highest (1.10) at −1.05 eV. It stays above half of that from −1.53 to +0.18 eV, which reaches beyond those 1.5 eV. Within 1.5 eV of the Fermi level it is lowest (0.27) at +0.95 eV."]}, "run_times": {"this_property": ["Our DFT code, r²SCAN single point with density of states (10 atoms, 275 k-points, 1,900-point k-mesh for the density of states): 18 s on 16 vCPUs (AMD EPYC)."]}}